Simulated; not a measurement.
{"material": "amorphous Zr₀.₉Ti₀.₁O₂ on GaN", "family": "amorphous insulators on GaN and silicon carbide", "design": {"channel": "GaN", "host": "Zr", "guest": "Ti", "share": 0.1, "nitrogen": 0}, "what": "band alignment of amorphous Zr₀.₉Ti₀.₁O₂ on GaN(0001)", "method": "The line-up is the mean of 10 stacks in r²SCAN, and the insulator's edges are the median of 6 vibrating cells in dielectric-dependent PBE0. All were quenched with the learned potential PET-MAD. The channel's edges are HSE06's, with spin–orbit coupling. The code is our DFT code, but for the channel's lattice and spin–orbit shift and the permittivity, which are VASP's. The interfaces are abrupt, with no interlayer. A stack has a gap if r²SCAN gives it over 0.3 eV at its one k-point. The others are averaged in, and the barriers are unsound if they are the majority. The optical permittivity is from r²SCAN in VASP.", "check_against_measurements": {"summary": "Barriers for holes were compared with 18 photoemission values from three groups, mostly of simple oxides on GaN. A change of insulator within one group's values was 0.63 eV off, against 1.03 eV for predicting no change, but among the metal oxides alone it was hardly better than predicting no change. Barriers for electrons failed the same check (1.6 eV off, no better than no change), and oxynitrides, the interface's own dipole and the other properties are unchecked.", "properties": {"barrier for holes": {"bar": "missed, with an error in a change of 0.63 eV, where 0.5 was allowed and predicting no change gives 1.03", "least_change_taken_as_resolved": "0.65 eV"}}, "failed": {"barrier for electrons": "an error in a change of 1.63 eV, against a bar of 0.50 and 1.60 for predicting no change"}}, "known_limit": "Against 12 measured cases on GaN and SiC, ten of this method's conduction edges were within about 0.8 eV, as often high as low. MgO's was about 3 eV too low, and that of an oxide of Al and Ti 1.5 eV too high. So a change in the barrier for electrons between insulators was no better than predicting none.", "caveats": ["By our own rule, a cell is partly crystallised if its cations' strongest Bragg peak is over half a perfect crystal's. Glassy ones have 0.15 to 0.4 of it, and some lie between.", "The hybrid's gaps of these glasses can miss those of real films by about 2 eV either way. Silica's is 9.9 eV against a measured 8.9 (Afanas'ev and Stesmans, 2000), and MgO's barriers on GaN are 2.3 eV for holes and 0.1 for electrons, against a measured 1.2 and 2.8 (Supardan and colleagues, 2019)."], "against_photoemission": "This very pair wasn't compared. In the check's ZrO₂ on GaN, the insulator's conduction edge over the channel's valence edge is 0.32 eV below one group's measured value, and the barrier for holes is 0.75 eV above one group's measured value. This design may miss by another amount.", "percent_of_stacks_with_a_gap": 100.0, "channel_gap_ev": 3.154, "values": {"electron_barrier_ev": 1.267, "hole_barrier_ev": 1.106, "insulator_gap_ev": 5.527, "density_g_cm3": 5.157, "optical_permittivity": 4.598}, "standard_errors_of_sampling": {"electron_barrier_ev": 0.113, "hole_barrier_ev": 0.086, "insulator_gap_ev": 0.1, "density_g_cm3": 0.04, "optical_permittivity": 0.024}, "partly_crystallised_but_counted_with_the_rest": {"stacks": "0 of 10", "cells_of_the_glass": "0 of 6"}, "definitions": "The barrier for holes is the channel's valence edge less the insulator's, and that for electrons is the insulator's conduction edge less the channel's. By our own rule, the glass's valence edge passes over one filled level for every 20 anions, which in oxides usually puts it 0.2 to 0.7 eV under the highest, and with nitrogen can put it further. Its conduction edge passes over up to as many empty levels that are spread over fewer than ten atoms.", "run_times": ["r²SCAN and HSE06 on the channel's crystal in our DFT code (4 atoms): 11 s on 16 vCPUs (Intel Xeon).", "melt, quench and vibrations of the glass with PET-MAD, 6 runs (99 atoms): 1,673 to 2,534 s each on 4 vCPUs (AMD EPYC, Intel Xeon).", "r²SCAN relaxation of the glass in our DFT code, 6 runs (99 atoms): 88 to 442 s each on 16 vCPUs (AMD EPYC, Intel Xeon).", "levels of the glass in our DFT code, once with HSE06 and twice with dielectric-dependent PBE0, 6 runs (99 atoms): 208 to 513 s each on 16 vCPUs (AMD EPYC, Intel Xeon).", "melt and quench of the insulator on the channel with PET-MAD, 10 runs (282 atoms): 1,177 to 1,842 s each on 16 vCPUs (AMD EPYC).", "r²SCAN relaxation of the stack in our DFT code, 10 runs (372 atoms): 334 to 825 s each on 16 vCPUs (AMD EPYC, Intel Xeon)."]}